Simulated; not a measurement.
{"formula": "TaGa", "space_group": "Cmcm", "property": "electric field gradients and quadrupole couplings", "method": {"name": "r²SCAN", "program": "dft", "known_error": "In our tests on 74 crystals, 83 quadrupole couplings of various elements lay typically 10% from the measured ones, and within 25% four times in five, though small ones can be far off."}, "notes": ["The gradients are for atoms at rest. Vzz is the tensor's principal value of largest size. A coupling is the size of eQVzz/h, for the isotope's tabulated quadrupole moment Q (Stone, IAEA, INDC(NDS)-0833, 2021).", "Spin–orbit coupling is left out, which can move the gradients at and beside Ta. In our tests it moved some heavy elements' by next to nothing, and Bi's in Bi₂Se₃ by over half."], "caution": "Some of these results are doubtful; see the notes after them.", "structure": {"cell": {"a": 3.502, "b": 9.892, "c": 3.735}, "sites": [["Ta", "4c", 0, 0.1579, 0.25], ["Ga", "4c", 0, 0.4223, 0.25]], "relaxed_in": "r²SCAN", "starting_structure": "a calculated one from the Alexandria database"}, "values": {"sites": {"Ta": {"Vzz_1e21_V_per_m2": 5.55, "asymmetry": 0.29, "isotope": "181Ta", "quadrupole_coupling_size_MHz": 425, "highest_NQR_line_MHz": 90.4}, "Ga": {"Vzz_1e21_V_per_m2": 0.39, "asymmetry": 0.84, "Vzz_axis": "along c", "isotope": "69Ga", "quadrupole_coupling_size_MHz": 1.62, "highest_NQR_line_MHz": 0.904}}}, "ground_state": {"method": "r²SCAN", "program": "dft", "energy_above_hull_meV_per_atom": 52, "magnetic_order": "none"}, "notes_on_the_results": {"notes": ["By Löwdin's projections, Ga's p orbital along the axis of Vzz holds 0.80 electrons, and the two across it 0.86 each on average. These counts move charge from anions to cations, so they compare only between sites with like neighbours, and to about 0.03 electron. In our tests an imbalance of under 0.2 electron followed the gradient poorly.", "At Ta, a coarser mesh of k-points may change the gradient by up to a quarter, or by 0.04 × 10²¹ V/m² where it is small.", "Where the asymmetry is near 1, Vzz's sign and axis say little."]}, "run_times": {"this_property": ["r²SCAN single point with electric field gradients, 2 runs (4 atoms): 11 s (6,480 k-points) and 20 s (16,128 k-points) on 16 vCPUs (AMD EPYC).", "r²SCAN single point (4 atoms, 3,234 k-points): 29 s on 4 vCPUs (AMD EPYC).", "Together these used 10 vCPU-minutes."]}}